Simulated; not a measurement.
{"formula": "SrCrSn(PO4)3", "space_group": "R-3", "property": "lattice thermal conductivity", "of": {"temperature_K": 300}, "method": {"name": "harmonic phonons by finite displacements in r²SCAN+U", "program": "Our DFT code for the forces and phonopy 4.13 for the interpolation, with our own scripts for the force constants and sums", "known_error": "In our tests of r²SCAN, 11 of 136 crystals with a measured structure had an imaginary mode, and in 7 crystals whose lowest mode was at 20i to 73i cm⁻¹, VASP's lay within 9 cm⁻¹ of it."}, "notes": ["Wavevectors q are in the reciprocal axes of the conventional cell.", "The values leave out spin–orbit coupling.", "The remaining notes are on the crystal's structure and ground state.", "In our tests on oxides, the gap in r²SCAN with a U missed measured ones by 0.5 eV on average, and was about as often too wide as too narrow.", "r²SCAN+U can choose the wrong magnetic order, or give one to a crystal that really has none."], "caution": "Some of these results are doubtful; see the notes after them.", "structure": {"cell": {"a": 8.344, "c": 22.941}, "sites": [["Sr", "3a", 0, 0, 0], ["Sr", "3b", 0, 0, 0.5], ["Cr", "6c", 0, 0, 0.1511], ["Sn", "6c", 0, 0, 0.352], ["P", "18f", 0.004, 0.2916, 0.7522], ["O", "18f", 0.0174, 0.2145, 0.6924], ["O", "18f", 0.0273, 0.8308, 0.5881], ["O", "18f", 0.0703, 0.8489, 0.1986], ["O", "18f", 0.0706, 0.8629, 0.9049]], "relaxed_in": "r²SCAN+U (U = 1 eV on Cr)", "starting_structure": "a calculated one from the Open Quantum Materials Database"}, "values": {"conductivity_W_per_m_K": null}, "ground_state": {"method": "r²SCAN+U", "program": "our DFT code", "energy_above_hull_meV_per_atom": 3, "magnetic_order": "antiferromagnetic"}, "notes_on_the_results": {"notes": ["No conductivity was calculated, since the Boltzmann equation needs every phonon to be real.", "There are imaginary modes at 1 of the 4 wavevectors that were calculated. The lowest calculated mode is 33i cm⁻¹ at q = (0, 1/2, 1). It has 59% of its kinetic energy on Sr and 30% on O, and moves the atoms mostly perpendicular to c. Sr moves furthest. So the crystal would distort at 0 K, unless zero-point motion prevents it. Heat can make such a structure stable, which harmonic phonons can't show."]}, "run_times": {"this_property": ["Our DFT code, r²SCAN+U single point, 169 runs (spin-polarised): from 26 s (36 atoms, 32 k-points) to 82 s (72 atoms, 16 k-points) on 16 vCPUs (AMD EPYC), summing to 2.5 h.", "Our DFT code, PBEsol+U single point (36 atoms, 25 k-points, spin-polarised): 31 s on 4 vCPUs (AMD EPYC).", "Our DFT code, PBEsol+U single point (36 atoms, 98 k-points, spin-polarised): 26 s on 16 vCPUs (AMD EPYC).", "Our DFT code, PBEsol+U relaxation (36 atoms, 25 k-points, spin-polarised, 6 steps): 22 s on 16 vCPUs (AMD EPYC).", "Our DFT code, PBEsol+U single point with band energies, 3 runs (36 atoms, 98 k-points, spin-polarised): from 33 s (bands at 44 k-points) to 51 s (bands at 30 k-points) on 16 vCPUs (AMD EPYC), summing to 2.2 min.", "Our DFT code, PBEsol+U DFPT permittivity and Born charges with their ground state (36 atoms, 25 k-points, further k-points of its own for the field's response, spin-polarised): 58 s on 16 vCPUs (AMD EPYC).", "phonopy, phonon spectrum and thermal properties from given force constants (36 atoms): 19 s on 4 vCPUs (AMD EPYC).", "phonopy, phonon density of states from given force constants (36 atoms): 8 s on 4 vCPUs (AMD EPYC).", "Together these used 41 vCPU-hours."]}}